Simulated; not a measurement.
{"formula": "MgTiO3", "space_group": "R-3", "property": "the electronic and static permittivities, Born charges and optical vibrations at Γ", "method": {"name": "a repeat of the dielectric response, starting from the crystal as relaxed in r²SCAN", "program": "VASP 6.6.1", "run_in": "r²SCAN", "the_first_calculation_was_run_in": "r²SCAN", "as_run": ["VASP calculated the response to a field from finite fields, and the vibrations at Γ from displacements in r²SCAN, for the crystal as our DFT code relaxed it."], "by_quantity": ["birefringence: r²SCAN, of the electrons alone, at long wavelengths; in size", "refractive index: r²SCAN, of the electrons alone, at long wavelengths"], "the_first_calculation_in_general": "Perturbation theory gives the electronic permittivity and, except in most magnets, the Born charges. Where it can't take the ground state's functional, another stands in. Harmonic vibrations give the ions' part. Against measurements, r²SCAN's electronic permittivity was typically 5% off (HSE06's 2%), at worst 31% high or 66% low, and the top frequency 3%. Across 120 crystals, r²SCAN's static permittivity was typically 4% off below 20, and 21% above. Our DFT code gives the electrons' response and force constants. A repeat uses VASP. Our own scripts take slopes where runs give only forces or Berry phases, impose symmetry and sum rules, find the modes, and apply Gonze and Lee's formulas.", "caveats": ["VASP's response to a field is on a fixed k-mesh, and unlike our DFT code's has no test of its own error."]}, "notes": ["VASP calculated the response to a field from finite fields, and the vibrations at Γ from displacements in r²SCAN, for the crystal as our DFT code relaxed it.", "VASP's response to a field is on a fixed k-mesh, and unlike our DFT code's has no test of its own error. We set its finite fields up to 2.5 times as strong as those from which VASP warns of tunnelling."], "values": {"electronic_permittivity": 4.34, "static_permittivity": 17.9, "refractive_index": 2.083, "birefringence": 0.274, "lowest_optical_vibration_at_Γ_in_cm⁻¹": 226, "highest_vibration_at_Γ_without_the_longitudinal_shift_in_cm⁻¹": 716, "highest_vibration_at_Γ_with_the_longitudinal_shift_in_cm⁻¹": 813}, "structure": {"cell": {"a": 5.054, "c": 13.879}, "sites": [["Mg", "6c", 0, 0, 0.1454], ["Ti", "6c", 0, 0, 0.356], ["O", "18f", 0.0177, 0.3717, 0.92]], "relaxed_in": "r²SCAN", "starting_structure": "a measured one from the Crystallography Open Database"}, "notes_on_the_results": {"notes": ["Electronic permittivity ε∞, with the ions held: 4.71 in the plane of a and b and 3.60 along c, with a mean of 4.34. Well below the gap and above the vibrations, the mean gives a refractive index of 2.083, and the birefringence is 0.274, with the lower index for a field along c.", "Born charges in e, as means over directions: Mg +2.40 (principal values +2.25, +2.25 and +2.69), Ti +4.62 (principal values +2.89, +5.48 and +5.48), O −2.34 (principal values −3.57, −2.13 and −1.31).", "Static permittivity, with the ions free and the cell held: 21.0 in the plane of a and b and 11.6 along c, with a mean of 17.9. Of the 13.6 that the ions add to the mean, 4.37 comes from the vibration at 326 cm⁻¹ (kinetic energy 55% Mg and 38% O), 3.60 from that at 269 cm⁻¹ (43% O, 36% Ti and 22% Mg) and 1.96 from that at 309 cm⁻¹ (56% O and 42% Mg). The polar vibrations' mean frequency, weighted by what each adds and taken over inverse squares, is 327 cm⁻¹.", "Optical vibrations at Γ, without the longitudinal shift, run from 226 to 716 cm⁻¹, and number 27. The lowest one's kinetic energy is 76% Ti and 22% Mg, and the highest one's 98% O. With the field that a long polar wave brings, the highest frequency in any direction is 813 cm⁻¹, and that vibration's kinetic energy is 66% O and 27% Ti."]}, "run_times": {"this_calculation": ["VASP, r²SCAN finite-field permittivity and Born charges with their ground state (10 atoms, 4×4×4 k-mesh): 23 min on 16 vCPUs (AMD EPYC).", "VASP, r²SCAN forces in one displaced cell for Γ phonons, 10 runs (10 atoms, 98 k-points): 51 to 95 s each on 16 vCPUs, summing to 12 min.", "Together these used 9.3 vCPU-hours."]}}